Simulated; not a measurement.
{"formula": "Mn2FeB2", "space_group": "Cmmm", "property": "orbital make-up of the electronic states", "method": {"name": "r²SCAN, with Löwdin's projections of the states", "program": "our DFT code", "known_error": "In our tests on 61 crystals, our DFT code and VASP agreed within 0.05 eV on a centre and 1 point on a share nine times in ten, but another choice of orbitals often changes a share by 10 to 60% of itself, and typically moves a centre by 0.1 eV, or by 0.3 for an early metal's d and 0.7 for a metal's p."}, "notes": ["Our DFT code projects the states on free atoms' orbitals, made orthogonal by Löwdin's method, and our own script averages over energy, so counts and shares are approximate.", "A shell's centre is the mean energy of the middle 80% of its filled states, over all its element's atoms, and its marks are the means around their 10% and 90% points. Its count includes its share of the bonds, so a formally empty shell has one too.", "Energies are from the Fermi level, and states are counted down to −12 eV, or −17 for B 2p. A shell may have gaps between its marks, so its centre is a mean and needn't be a level. Weight in a distant band can pull a mark far out, and the centre too.", "Densities of states are of both spins, and are converged to about 5%, except beside narrow peaks and in dips. Those at the Fermi level are averaged over about 0.1 eV, so beside a steep edge they take in its tail.", "The rest of the states lies in shells that aren't named, such as most elements' outer s, or in no orbital, as between the atoms. Most metals' empty p shells aren't projected on, so their neighbours' counts and shares take in part of that weight.", "The remaining notes are on the crystal's structure and ground state.", "r²SCAN puts the magnetic metals Cr, Fe and Co too low in energy beside many of their compounds, so one that has been made can seem unstable, most of all where that element is among its competing phases.", "r²SCAN can give a metal moments that are too large, or that the real one lacks, and can choose the wrong order."], "values": {"filled_shells": {"Mn 3d": {"electrons_per_atom": 5.8, "centre_eV": -2.36, "lower_mark_eV": -5.3, "upper_mark_eV": -0.6}, "Fe 3d": {"electrons_per_atom": 6.7, "centre_eV": -2.48, "lower_mark_eV": -4.5, "upper_mark_eV": -0.8}, "B 2p": {"electrons_per_atom": 2.7, "centre_eV": -5.26, "lower_mark_eV": -9.7, "upper_mark_eV": -2.1}}, "states_at_the_fermi_level_per_eV_per_atom": 0.42, "mean_states_per_eV_per_atom_in_ranges_from_the_fermi_level": {"−1.5 to 0 eV": 0.91, "−0.3 to 0 eV": 0.43, "0 to 0.3 eV": 0.35, "0 to 1.5 eV": 0.45}, "shares_at_the_fermi_level_percent": {"Mn 3d": 55, "Fe 3d": 29, "B 2p": 10, "the rest": 6}, "states_at_the_fermi_level_per_eV_per_atom_of_its_element": {"Mn 3d": 0.57, "Fe 3d": 0.61, "B 2p": 0.11}}, "structure": {"cell": {"a": 2.926, "b": 10.662, "c": 2.905}, "sites": [["Mn", "4i", 0, 0.1406, 0], ["Fe", "2c", 0.5, 0, 0.5], ["B", "4j", 0, 0.2966, 0.5]], "relaxed_in": "r²SCAN", "starting_structure": "a calculated one from the Open Quantum Materials Database"}, "ground_state": {"method": "r²SCAN", "program": "our DFT code", "energy_above_hull_meV_per_atom": 67, "magnetic_order": "ferromagnetic"}, "notes_on_the_results": {"notes": ["Within 1.5 eV of the Fermi level the density of states, per eV and atom and averaged over about 0.1 eV, is highest (1.48) at the lower end of that range. Within 1.5 eV of the Fermi level it is lowest (0.33) at +0.20 eV.", "The remaining notes are on the crystal's structure and ground state.", "Another structure of this formula, one from Alexandria in space group P4/mbm, lies 31 meV per atom below the crystal."]}, "run_times": {"this_property": ["Our DFT code, r²SCAN single point with density of states (5 atoms, 2,028 k-points, 23×23×23 k-mesh for the density of states, spin-polarised): 37 s on 16 vCPUs (AMD EPYC)."]}}